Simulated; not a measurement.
{"formula": "VMo8", "space_group": "I4/mmm", "property": "electric field gradients and quadrupole couplings", "method": {"name": "r²SCAN", "program": "dft", "known_error": "In our tests on 74 crystals, 83 quadrupole couplings of various elements lay typically 10% from the measured ones, and within 25% four times in five, though small ones can be far off."}, "notes": ["The gradients are for atoms at rest. Vzz is the tensor's principal value of largest size. A coupling is the size of eQVzz/h, for the isotope's tabulated quadrupole moment Q (Stone, IAEA, INDC(NDS)-0833, 2021). A site's number counts its element's sites in the structure's order."], "caution": "Some of these results are doubtful; see the notes after them.", "values": {"sites": {"V": {"Vzz_1e21_V_per_m2": 0.09, "asymmetry": 0.0, "Vzz_axis": "along c", "isotope": "51V", "quadrupole_coupling_size_MHz": 0.114, "highest_NQR_line_MHz": 0.024}, "Mo1": {"Vzz_1e21_V_per_m2": 0.12, "asymmetry": 0.07, "isotope": "95Mo", "quadrupole_coupling_size_MHz": 0.061, "highest_NQR_line_MHz": 0.018}, "Mo2": {"Vzz_1e21_V_per_m2": null}}}, "structure": {"cell": {"a": 9.396, "c": 3.135}, "sites": [["V", "2a", 0, 0, 0], ["Mo", "8h", 0.3345, 0.3345, 0], ["Mo", "8i", 0.3319, 0, 0]], "relaxed_in": "r²SCAN", "starting_structure": "a calculated one from the Open Quantum Materials Database"}, "ground_state": {"method": "r²SCAN", "program": "dft", "energy_above_hull_meV_per_atom": 5, "magnetic_order": "none"}, "notes_on_the_results": {"notes": ["In 10²¹ V/m², Vzz comes out as −0.17 (asymmetry 0.82) at Mo2. That isn't given as a value, since it changes much with the k-points.", "At V, a coarser mesh of k-points changes the gradient by 30%.", "By Löwdin's projections, V's d orbitals hold 3.85 electrons, and dxy + dx²−y² − (dxz + dyz)/2 − dz² is +0.02, with z along the axis of Vzz. These counts move charge from anions to cations, so they compare only between sites with like neighbours, and to about 0.03 electron. A positive imbalance makes Vzz more positive, but uneven p orbitals, which aren't counted, often outweigh it.", "At Mo1, a coarser mesh of k-points may change the gradient by up to a quarter, or by 0.04 × 10²¹ V/m² where it is small.", "Where the asymmetry is near 1, Vzz's sign and axis say little."]}, "run_times": {"this_property": ["r²SCAN single point with electric field gradients (9 atoms, 3,000 k-points): 13 s on 16 vCPUs (AMD EPYC).", "r²SCAN single point with electric field gradients (9 atoms, 1,440 k-points): 31 s on 4 vCPUs (AMD EPYC).", "r²SCAN single point (9 atoms, 648 k-points): 17 s on 4 vCPUs (AMD EPYC).", "Together these used 6.7 vCPU-minutes."]}}